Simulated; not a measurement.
{"formula": "Na3SbO3", "space_group": "I-43m", "property": "point defect", "of": {"defect": "O vacancy"}, "method": {"name": "HSE06 supercell at one k-point, with the atoms held where r²SCAN left them after a search in PBEsol, and corrected for its size", "program": "VASP 6.6.1, with our DFT code for the band gap and the permittivities, and pydefect 0.10.1 for the correction", "known_error": "Seven anion vacancies' levels were 0.5 eV from measured ones on average."}, "notes": ["Charges from +2 to 0 were calculated, in a supercell of 56 atoms whose images lie 9.5 Å apart. There, at one mean-value k-point, away from Γ, VASP relaxed six defect structures with PBEsol, and then, with r²SCAN, the best at each charge that the defect held. A relaxation stops, often at its first step in the second functional, once it is predicted to gain under 4 meV more in the first or 8 meV in the second, and that gain is counted. One that runs out of steps may have up to 50 meV left. The size correction (after Kumagai and Oba) uses a static permittivity of 6.5.", "The remaining notes are on the crystal's structure and ground state.", "The gap in r²SCAN is typically 20 to 30% too narrow, by our tests."], "caution": "Some of these results are doubtful; see the notes after them.", "values": {"host_band_gap_eV": 4.08, "stable_charges": [2, 1, 0], "further_charges_may_be_stable": true, "transition_levels": [{"charges": "+2/+1", "above_valence_band_eV": 0.54, "below_conduction_band_eV": 3.54}, {"charges": "+1/0", "above_valence_band_eV": 1.85, "below_conduction_band_eV": 2.23}]}, "structure": {"cell": {"a": 9.465}, "sites": [["Na", "24g", 0.1216, 0.1216, 0.3972], ["Sb", "8c", 0.3547, 0.3547, 0.3547], ["O", "24g", 0.1304, 0.1304, 0.6486]], "relaxed_in": "r²SCAN", "starting_structure": "a calculated one from the Materials Project"}, "ground_state": {"method": "r²SCAN", "program": "our DFT code", "energy_above_hull_meV_per_atom": 0, "magnetic_order": "none"}, "notes_on_the_results": {"notes": ["VASP then ran HSE06 on three of the defect's structures and on the perfect cell, with the atoms held. Those are the states that were stable in r²SCAN or might become so, and the hybrid hasn't tested any other charge. The valence-band top is the perfect cell's highest level, moved by r²SCAN's step from its k-point to the true top, and the gap of 4.1 eV is HSE06's by our DFT code. These values leave out spin–orbit coupling, which narrows the ground state's gap by 0.05 eV.", "As the Fermi level rises through the gap, the defect's charge goes from +2 to +1, then 0. (+2/+1) lies 0.54 eV above the valence-band top and 3.54 eV below the conduction-band bottom. (+1/0) lies 1.85 eV above the valence-band top and 2.23 eV below the conduction-band bottom. No negative state was found to be stable in the gap.", "Counting from the valence-band top, the study from r²SCAN's energies, in the same gap, has (+2/+1) at 0.51 eV; (+1/0) at 1.84 eV.", "At a charge of +2, its nearest Sb (at first 1.96 Å away) moves about 0.3 Å outwards, and its 3 nearest Na (at first 2.38 Å away) move by 0.1 to 0.4 Å outwards. At a charge of +1, with one unpaired electron and 47% of the atoms' spin on one Sb, its nearest Sb (at first 1.96 Å away) moves about 0.1 Å outwards, and its 3 nearest Na (at first 2.38 Å away) move by 0.1 to 0.4 Å outwards. At a charge of 0, its nearest Sb (at first 1.96 Å away) moves about 0.05 Å outwards, and its 3 nearest Na (at first 2.38 Å away) move about 0.15 Å outwards.", "No run was made at a negative charge, since the search stops where PBEsol shows no level of the defect's own for more electrons, so such a state isn't ruled out.", "In the study in r²SCAN, the last hole at a charge of +2 is bound hardly more deeply, if at all, than one that traps itself in the perfect crystal, which gains 0.45 eV with its self-interaction avoided. So it may belong or pass to the host, and that charge may not be stable. HSE06 often makes so wide a gap too narrow, by a few tenths of an eV or, in the widest, by over 2 eV, so levels may lie further from one edge or both than is given, and one just inside the true gap may be missed."]}, "run_times": {"this_property": ["Our DFT code, HSE06 single point with band energies (28 atoms, 3×3×3 k-mesh, bands at 2 k-points): 69 s on 16 vCPUs (AMD EPYC).", "Our DFT code, r²SCAN single point with band energies (28 atoms, 4×4×4 k-mesh, bands at 4 k-points): 17 s on 4 vCPUs (AMD EPYC).", "Our DFT code, r²SCAN DFPT Γ-point phonons, permittivity and Born charges with their ground state (28 atoms, 3×3×3 k-mesh, further k-points of its own for the field's response): 50 s on 16 vCPUs (AMD EPYC).", "pydefect, finite-size charge corrections, 8 runs: 2 to 3 s each on 4 vCPUs, summing to 19 s.", "Its runs, timed or not, include those on the perfect crystal, and the semilocal search for the defect's structures."]}}